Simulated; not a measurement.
{"formula": "LiBaAs", "space_group": "P-6m2", "property": "point defect", "of": {"defect": "As vacancy"}, "method": {"name": "HSE06 supercell at one k-point, with the atoms held where r²SCAN+rVV10 left them after a search in PBEsol, and corrected for its size", "program": "VASP 6.6.1, with our DFT code for the band gap and the permittivities, and pydefect 0.10.1 for the correction", "known_error": "Seven anion vacancies' levels were 0.5 eV from measured ones on average."}, "notes": ["Charges from +3 to +1 were calculated, in a supercell of 48 atoms whose images lie 11.9 Å apart. There, at one mean-value k-point, away from Γ, VASP relaxed seven defect structures with PBEsol, and then, with r²SCAN+rVV10, the best at each charge that the defect held. A relaxation stops, often at its first step in the second functional, once it is predicted to gain under 4 meV more in the first or 8 meV in the second, and that gain is counted. One that runs out of steps may have up to 50 meV left. The size correction (after Kumagai and Oba) uses a static permittivity of 14 to 31 by axis.", "A shallow level's depth isn't the hybrid's own, since the model takes its mass and permittivity from the study in r²SCAN.", "The remaining notes are on the crystal's structure and ground state.", "A real form can lie above another if it is made at high pressure or temperature. DFT can also misrank two forms, as r²SCAN puts rutile above anatase, and hcp Co above bcc."], "caution": "Some of these results are doubtful; see the notes after them.", "values": {"host_band_gap_eV": 1.22, "stable_charges": [3, 2, 1, 0], "further_charges_may_be_stable": true, "transition_levels": [{"charges": "+3/+2", "above_valence_band_eV": 0.02, "below_conduction_band_eV": 1.2}, {"charges": "+2/+1", "above_valence_band_eV": 0.69, "below_conduction_band_eV": 0.54}, {"charges": "+1/0", "above_valence_band_eV": 1.22, "below_conduction_band_eV": 0.0, "kind": "shallow donor"}]}, "structure": {"cell": {"a": 4.506, "c": 4.571}, "sites": [["Li", "1a", 0, 0, 0], ["Ba", "1d", "1/3", "2/3", 0.5], ["As", "1e", "2/3", "1/3", 0]], "relaxed_in": "r²SCAN+rVV10", "starting_structure": "a calculated one from the Materials Project"}, "ground_state": {"method": "r²SCAN+rVV10", "program": "our DFT code", "energy_above_hull_meV_per_atom": 44, "magnetic_order": "none"}, "notes_on_the_results": {"notes": ["VASP then ran HSE06 on three of the defect's structures and on the perfect cell, with the atoms held. Those are the states that were stable in r²SCAN or might become so, and the hybrid hasn't tested any other charge. The valence-band top is the perfect cell's highest level, moved by r²SCAN's step from its k-point to the true top, and the gap of 1.2 eV is HSE06's by our DFT code.", "As the Fermi level rises through the gap, the defect's charge goes from +3 to +2, then +1, then 0. (+3/+2) lies 0.02 eV above the valence-band top and 1.20 eV below the conduction-band bottom. (+2/+1) lies 0.69 eV above the valence-band top and 0.54 eV below the conduction-band bottom. (+1/0) is shallow: no supercell had that charge, and a hydrogen-like model with a calculated band mass of 0.21 free-electron masses binds it by under 0.01 eV. No negative state was found to be stable in the gap.", "Counting from the valence-band top, the study from r²SCAN+rVV10's energies, in the same gap, has (+2/+1) at 0.70 eV; (+1/0) shallow, under 0.01 eV from the conduction-band bottom by a hydrogen-like model.", "At a charge of +3, its 3 nearest Li (at first 2.60 Å away) move about 0.4 Å outwards. At a charge of +2, with one unpaired electron, its 3 nearest Li (at first 2.60 Å away) move about 0.15 Å outwards. At a charge of +1, its 3 nearest Li (at first 2.60 Å away) move by under 0.05 Å on average.", "No run was made at a charge of 0, so a deeper state there isn't ruled out. No run was made at a negative charge, since the search stops where PBEsol shows no level of the defect's own for more electrons, so such a state isn't ruled out. That near the valence-band top, and at so high a charge, (+3/+2) may not lie in the gap at all, given the error of the correction for the cell's size. No search was made for a distortion that traps its electron on the host's atoms, and one so light is taken to stay free.", "The remaining notes are on the crystal's structure and ground state.", "The crystal lies 44 meV per atom above another structure of this formula, one built by analogy with a form of LiBaP, in space group P6_3/mmc.", "At its size, the gap in r²SCAN+rVV10 is typically 20 to 40% too narrow, by our tests, and can be under half the real one."]}, "run_times": {"this_property": ["Our DFT code, r²SCAN single point, 2 runs (3 atoms): 7 s (5×5×5 k-mesh) and 7 s (8×8×8 k-mesh) on 4 vCPUs (AMD EPYC).", "Our DFT code, r²SCAN single point with band energies, 2 runs (3 atoms, 7×7×7 k-mesh): 7 s (bands at 3 k-points) and 11 s (bands at 133 k-points) on 4 vCPUs (AMD EPYC).", "Our DFT code, HSE06 single point with band energies (3 atoms, 6×6×6 k-mesh, bands at 1 k-point): 21 s on 16 vCPUs (AMD EPYC).", "Our DFT code, r²SCAN single point with band energies (3 atoms, 7×7×7 k-mesh, bands at 4 k-points): 8 s on 4 vCPUs (Intel Xeon).", "Our DFT code, r²SCAN DFPT Γ-point phonons, permittivity and Born charges with their ground state (3 atoms, 7×7×7 k-mesh, further k-points of its own for the field's response): 59 s on 4 vCPUs (Intel Xeon).", "pydefect, finite-size charge corrections, 13 runs: 2 to 3 s each on 4 vCPUs (AMD EPYC), summing to 27 s.", "Its runs, timed or not, include those on the perfect crystal, and the semilocal search for the defect's structures."]}}